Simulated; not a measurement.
{"formula": "C6H6As2Cl4N2", "space_group": "P-1", "property": "electric field gradients and quadrupole couplings", "method": {"name": "r²SCAN+rVV10", "program": "dft", "known_error": "In our tests on 74 crystals, 83 quadrupole couplings of various elements lay typically 10% from the measured ones, and within 25% four times in five, though small ones can be far off."}, "notes": ["The gradients are for atoms at rest. Vzz is the tensor's principal value of largest size. A coupling is the size of eQVzz/h, for the isotope's tabulated quadrupole moment Q (Stone, IAEA, INDC(NDS)-0833, 2021). A site's number counts its element's sites in the structure's order.", "Our tests had no ²H, and no ¹⁴N in a molecule. Where water or a CH₃, NH₃ or NH₄ group turns, a measured coupling is an average, and can be far smaller.", "The remaining notes are on the crystal's structure and ground state.", "In a crystal of molecules, the gap in r²SCAN+rVV10 was typically 35 to 45% narrower than by G₀W₀ in our tests."], "caution": "Some of these results are doubtful; see the notes after them.", "values": {"sites": {"C1": {"Vzz_1e21_V_per_m2": 4.01, "asymmetry": 0.04}, "C2": {"Vzz_1e21_V_per_m2": 2.37, "asymmetry": 0.15}, "C3": {"Vzz_1e21_V_per_m2": 2.19, "asymmetry": 0.42}, "C4": {"Vzz_1e21_V_per_m2": 3.09, "asymmetry": 0.83}, "C5": {"Vzz_1e21_V_per_m2": 0.91, "asymmetry": 0.44}, "C6": {"Vzz_1e21_V_per_m2": -2.33, "asymmetry": 0.5}, "H1": {"Vzz_1e21_V_per_m2": 2.82, "asymmetry": 0.04, "isotope": "2H", "quadrupole_coupling_size_MHz": 0.195, "highest_NQR_line_MHz": 0.148}, "H2": {"Vzz_1e21_V_per_m2": 2.86, "asymmetry": 0.07, "isotope": "2H", "quadrupole_coupling_size_MHz": 0.198, "highest_NQR_line_MHz": 0.152}, "H3": {"Vzz_1e21_V_per_m2": 2.78, "asymmetry": 0.04, "isotope": "2H", "quadrupole_coupling_size_MHz": 0.192, "highest_NQR_line_MHz": 0.146}, "H4": {"Vzz_1e21_V_per_m2": 2.88, "asymmetry": 0.07, "isotope": "2H", "quadrupole_coupling_size_MHz": 0.199, "highest_NQR_line_MHz": 0.153}, "H5": {"Vzz_1e21_V_per_m2": 2.78, "asymmetry": 0.03, "isotope": "2H", "quadrupole_coupling_size_MHz": 0.192, "highest_NQR_line_MHz": 0.146}, "H6": {"Vzz_1e21_V_per_m2": 2.77, "asymmetry": 0.03, "isotope": "2H", "quadrupole_coupling_size_MHz": 0.191, "highest_NQR_line_MHz": 0.145}, "As1": {"Vzz_1e21_V_per_m2": -25.8, "asymmetry": 0.09, "isotope": "75As", "quadrupole_coupling_size_MHz": 194, "highest_NQR_line_MHz": 97.3}, "As2": {"Vzz_1e21_V_per_m2": -22.6, "asymmetry": 0.19, "isotope": "75As", "quadrupole_coupling_size_MHz": 170, "highest_NQR_line_MHz": 85.6}, "N1": {"Vzz_1e21_V_per_m2": -5.18, "asymmetry": 0.32, "isotope": "14N", "quadrupole_coupling_size_MHz": 2.56, "highest_NQR_line_MHz": 2.13}, "N2": {"Vzz_1e21_V_per_m2": -7.3, "asymmetry": 0.12, "isotope": "14N", "quadrupole_coupling_size_MHz": 3.61, "highest_NQR_line_MHz": 2.81}, "Cl1": {"Vzz_1e21_V_per_m2": 23.8, "asymmetry": 0.06, "Vzz_axis": "towards a neighbouring As", "isotope": "35Cl", "quadrupole_coupling_size_MHz": 47.0, "highest_NQR_line_MHz": 23.5}, "Cl2": {"Vzz_1e21_V_per_m2": 24.7, "asymmetry": 0.11, "Vzz_axis": "towards a neighbouring As", "isotope": "35Cl", "quadrupole_coupling_size_MHz": 48.8, "highest_NQR_line_MHz": 24.4}, "Cl3": {"Vzz_1e21_V_per_m2": 24.6, "asymmetry": 0.08, "Vzz_axis": "towards a neighbouring As", "isotope": "35Cl", "quadrupole_coupling_size_MHz": 48.5, "highest_NQR_line_MHz": 24.3}, "Cl4": {"Vzz_1e21_V_per_m2": 19.1, "asymmetry": 0.06, "Vzz_axis": "towards a neighbouring As", "isotope": "35Cl", "quadrupole_coupling_size_MHz": 37.7, "highest_NQR_line_MHz": 18.9}}}, "structure": {"cell": {"a": 7.845, "b": 8.098, "c": 10.556, "alpha": 68.22, "beta": 68.71, "gamma": 80.01}, "sites": [["C", "2i", 0.095, 0.2325, 0.1938], ["C", "2i", 0.1191, 0.2222, 0.3207], ["C", "2i", 0.1699, 0.1012, 0.1315], ["C", "2i", 0.2177, 0.0768, 0.387], ["C", "2i", 0.2529, 0.0566, 0.5218], ["C", "2i", 0.2669, 0.9608, 0.2033], ["H", "2i", 0.0163, 0.3442, 0.1427], ["H", "2i", 0.0598, 0.3238, 0.3699], ["H", "2i", 0.1389, 0.1141, 0.5915], ["H", "2i", 0.1534, 0.1083, 0.0325], ["H", "2i", 0.2757, 0.9168, 0.5808], ["H", "2i", 0.3748, 0.1279, 0.4944], ["As", "2i", 0.3068, 0.6893, 0.0725], ["As", "2i", 0.4838, 0.7083, 0.3033], ["N", "2i", 0.2854, 0.9493, 0.3277], ["N", "2i", 0.3655, 0.8181, 0.1617], ["Cl", "2i", 0.0051, 0.6949, 0.1806], ["Cl", "2i", 0.2647, 0.5326, 0.4753], ["Cl", "2i", 0.3036, 0.9075, 0.8691], ["Cl", "2i", 0.3814, 0.5089, 0.8014]], "relaxed_in": "r²SCAN+rVV10", "starting_structure": "a measured one from the Crystallography Open Database"}, "ground_state": {"method": "r²SCAN+rVV10", "program": "dft", "energy_above_hull_meV_per_atom": 206, "magnetic_order": "none"}, "notes_on_the_results": {"notes": ["By Löwdin's projections, Cl1's p orbital along the axis of Vzz holds 1.48 electrons, and the two across it 1.93 each on average; Cl2's p orbital along the axis of Vzz holds 1.47 electrons, and the two across it 1.93 each on average; Cl3's p orbital along the axis of Vzz holds 1.47 electrons, and the two across it 1.93 each on average. These counts move charge from anions to cations, so they compare only between sites with like neighbours, and to about 0.03 electron. In our tests such counts followed large changes of a gradient, but not always those of about 10%.", "Where the asymmetry is near 1, Vzz's sign and axis say little.", "The remaining notes are on the crystal's structure and ground state.", "Its volume ends 6% smaller than in the measured structure from which it began. The calculation leaves out thermal and zero-point expansion."]}, "run_times": {"this_property": ["r²SCAN+rVV10 single point with electric field gradients (40 atoms, 72 k-points): 26 s on 16 vCPUs (AMD EPYC).", "r²SCAN+rVV10 single point (40 atoms, 72 k-points): 29 s on 16 vCPUs (AMD EPYC).", "Together these used 15 vCPU-minutes."]}}